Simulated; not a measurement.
{"formula": "Ca2PdP2", "space_group": "C2/m", "property": "optical response and colour of a metal", "method": {"name": "r²SCAN", "program": "dft", "known_error": "In our tests on 21 metals, its reflectance near 633 nm missed the measured one by 4 percentage points in the median, but by 19 to 28 in copper, TiN and AuAl₂, and in an earlier test by 38 in VN."}, "notes": ["The spectrum is that of independent particles, without local fields or spin–orbit coupling. The free electrons' damping isn't calculated, but taken as 0.1 eV. The transitions between bands are smeared by 0.1 eV, and their lifetimes, which would smooth peaks and dips, are left out.", "A reflectance is a flat surface's at normal incidence, and the colour is that of its mirror reflection in daylight. They and ε are means over polarisations. The film is free-standing and has that mean ε, and the sunlight is AM1.5G. The sphere is far smaller than the wavelength, and a value for a range is a mean over photon energy.", "The lowest plasmon is taken as the first energy at which ε₁ rises through zero with an ε₂ under 2, or under 5 if that zero is sharp. The strongest peak of energy loss can lie far higher. Over 8 eV ε₁ often grazes zero, so the plasmon can be many eV wide, and another zero could have counted. Its energy hasn't been tested against measurement."], "values": {"unscreened_plasma_energy_of_free_electrons_eV": 1.8, "least_unscreened_plasma_energy_over_polarisations_eV": 1.33, "polarisation_of_plasmon_and_onset": "in the direction in which the crystal conducts best", "lowest_plasmon_eV": 15.29, "interband_onset_eV": null, "reflectance_percent": {"450 nm": 39, "550 nm": 36, "633 nm": 35, "650 nm": 35}, "permittivity_at_633_nm": {"ε1": 9.3, "ε2": 8.7}, "interband_ε2": {"0.5 eV": 2.4, "0.75 eV": 1.6, "1 eV": 4.9, "1.25 eV": 7.9, "1.5 eV": 8.5, "2 eV": 8.6, "3 eV": 11, "5 eV": 7.0}, "colour_CIELAB": {"L*": 66, "a*": 1, "b*": -3, "C*": 3}, "sunlight_absorbed_by_an_opaque_piece_percent": 64, "daylight_through_a_10_nm_film_percent": 41, "width_of_hyperbolic_range_eV": 0.05, "absorption_of_a_small_sphere_in_water_um2_per_um3": {"400 to 700 nm": 11, "700 to 1350 nm": 3.8}, "mean_interband_ε2_from_800_to_2500_nm": 5.0}, "structure": {"cell": {"a": 10.312, "b": 4.259, "c": 10.379, "beta": 116.26}, "sites": [["Ca", "4i", 0.097, 0, 0.4007], ["Ca", "4i", 0.2924, 0, 0.8578], ["Pd", "4i", 0.4394, 0, 0.186], ["P", "4i", 0.0301, 0, 0.9077], ["P", "4i", 0.3875, 0, 0.3964]], "relaxed_in": "r²SCAN", "starting_structure": "a calculated one from the Alexandria database"}, "ground_state": {"method": "r²SCAN", "program": "dft", "energy_above_hull_meV_per_atom": 62, "magnetic_order": "none"}, "notes_on_the_results": {"notes": ["The free electrons' plasma energy is 1.80 eV (2.1 along b, 1.9 along c and 1.3 perpendicular to the bc plane). The plasmon is given for light polarised in the direction in which the crystal conducts best. That polarisation's ε₁ first rises through zero at 0.58 eV, but with an ε₂ of 4.0 that is too damped to count as a plasmon. With such a loss a zero counts only if its width is under a fifth of its energy, and this one's width is 0.16 eV, which depends on the assumed damping. The lowest zero that is sharp, or has little loss, is the plasmon at 15.29 eV.", "Up to 8 eV, the mean ε₂ of the transitions between bands has a local peak of 12 at 2.8 eV. For light polarised in the direction in which the crystal conducts best, the ε₂ of the transitions between bands is already over 1 at 0.3 eV, the lowest energy that is looked at, so no onset is given. A clear window, in which it stays under 1 just above the plasmon, is looked for only where the plasmon lies under 5 eV.", "At 633 nm, by axis, ε is 7.9 + 14i at 10° from c, 9.1 + 4.9i along b and 11 + 7.7i at 36° from a. Depending on the polarisation, the reflectance runs from 29 to 42%, a contrast of 13 points.", "Between 0.5 and 5 eV, a small sphere of it in water absorbs with its most prominent peak at 0.53 eV, where its cross-section for each volume is 5.5 μm² per μm³ and ε is −2.6 + 4.8i for the polarisation that absorbs most. By 5 eV that cross-section has risen further, to 49. The sphere's plasmon needs ε₁ near −3.5 and a small ε₂.", "From 0.42 eV to 0.47 eV the crystal is hyperbolic: ε₁ is negative for one polarisation and positive for another, and in both larger in size than ε₂. The loss matters least at 0.43 eV, where ε is −10 + 7.9i along b and 4.5 + 3.4i perpendicular to the bc plane. Its lower end is set by the positive ε₁, and just beyond it ε is 3.6 + 3.7i perpendicular to the bc plane. Its upper end is set by the negative ε₁, and just beyond it ε is −6.0 + 6.1i along b."]}, "run_times": {"this_property": ["r²SCAN single point with independent-particle optics (10 atoms, 300 k-points, 138 bands, k·p interpolation between the k-points): 66 s on 16 vCPUs (AMD EPYC)."]}}